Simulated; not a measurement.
{"formula": "Ba2CuUO6", "space_group": "I4/m", "property": "phonon spectrum", "method": {"name": "harmonic phonons by finite displacements in r²SCAN", "program": "The DFT code for the forces and phonopy 4.13 for the interpolation, with our own scripts for the force constants and sums", "known_error": "In our tests of r²SCAN on magnetic insulators, mostly with a U, the highest optical frequency at Γ, without any longitudinal shift, was typically 1% from the measured one and at worst 35% (17 crystals), and the entropy, which lacks the spins' part, up to 22% too low (4)."}, "notes": ["The force constants are from frozen waves at 6 distinct wavevectors, on a superlattice that is at least 11 Å across.", "Its magnetic state has less symmetry than its space group, as has any distortion that comes with it, which can split modes, and where it makes two kinds of one named point, the softer is listed.", "The LO–TO splitting is from Born charges and ε∞ found by perturbation theory with PBEsol+U, on the crystal as relaxed in PBEsol+U, with a U of 7 eV on Cu, so the longitudinal modes and the highest frequency are less sure than the rest.", "The sums over the modes are given whether or not the crystal survives to each temperature, and leave out anharmonicity, thermal expansion and the spins' part.", "An instability between the calculated wavevectors could be missed, as could a weak one to a uniform strain.", "The Debye temperature is that of a Debye spectrum with the same mean frequency, and can lie far from the usual one, which rests on the sound waves.", "Wavevectors q are in the reciprocal axes of the conventional cell.", "The vibrations are calculated without spin–orbit coupling, which can shift them with such heavy atoms.", "The remaining notes are on the crystal's structure and ground state.", "With spin–orbit coupling a gap in r²SCAN is usually too narrow, so it needn't be nearer the real one than the gap without.", "r²SCAN can choose the wrong magnetic order, or give one to a crystal that really has none."], "caution": "Some of these results are doubtful; see the notes after them.", "structure": {"cell": {"a": 5.753, "c": 8.983}, "sites": [["Ba", "4d", 0, 0.5, 0.25], ["Cu", "2a", 0, 0, 0], ["U", "2b", 0, 0, 0.5], ["O", "4e", 0, 0, 0.2745], ["O", "8h", 0.221, 0.2632, 0]], "relaxed_in": "r²SCAN", "starting_structure": "a calculated one from the Materials Project"}, "values": {"has_imaginary_modes": false, "highest_frequency_cm-1": 729, "optical_frequencies_at_gamma_cm-1": [33, 33, 84, 87, 97, 107, 107, 115, 115, 138, 208, 225, 225, 266, 266, 278, 289, 289, 314, 315, 358, 380, 439, 553, 553, 566, 729], "frequencies_at_zone_boundary_cm-1": {"q = (1/2, 0, 1/2)": [53, 66, 79, 85, 87, 93, 110, 111, 124, 131, 148, 158, 176, 195, 217, 222, 247, 261, 275, 296, 300, 316, 353, 375, 472, 480, 488, 540, 681, 717], "q = (1/2, 1/2, 0)": [62, 65, 68, 79, 80, 100, 114, 124, 126, 126, 128, 176, 206, 209, 249, 258, 262, 267, 273, 279, 283, 315, 362, 370, 409, 552, 560, 561, 622, 695], "q = (0, 0, 1)": [69, 69, 69, 80, 80, 80, 101, 114, 114, 124, 146, 170, 170, 218, 218, 223, 277, 277, 283, 283, 293, 293, 323, 374, 392, 551, 551, 595, 598, 713]}, "dispersion_cm-1": {"(ζ, 0, 0)": {"ζ = 0": [0, 0, 0, 33, 33, 84, 87, 97, 107, 115, 115, 126, 138, 208, 225, 228, 265, 267, 278, 289, 314, 315, 335, 358, 380, 439, 553, 566, 664, 729], "ζ = 1/2*": [58, 64, 73, 78, 87, 97, 107, 110, 123, 128, 146, 159, 182, 210, 214, 214, 259, 266, 270, 287, 300, 331, 348, 367, 453, 481, 488, 567, 670, 718], "ζ = 1": [69, 69, 69, 80, 80, 80, 101, 114, 114, 124, 146, 170, 170, 218, 218, 223, 277, 277, 283, 283, 293, 293, 323, 374, 392, 551, 551, 595, 598, 713]}, "(ζ, ζ, 0)": {"ζ = 0": [0, 0, 0, 33, 33, 84, 87, 97, 107, 115, 115, 126, 138, 208, 225, 228, 265, 267, 278, 289, 314, 315, 335, 358, 380, 439, 553, 566, 664, 729], "ζ = 1/4*": [40, 53, 67, 80, 87, 92, 98, 104, 108, 112, 137, 161, 169, 206, 212, 235, 267, 270, 272, 279, 308, 343, 344, 346, 417, 471, 553, 562, 647, 720], "ζ = 1/2": [62, 65, 68, 79, 80, 100, 114, 124, 126, 126, 128, 176, 206, 209, 249, 258, 262, 267, 273, 279, 283, 315, 362, 370, 409, 552, 560, 561, 622, 695]}, "(0, 0, ζ)": {"ζ = 0": [0, 0, 0, 33, 33, 84, 87, 107, 107, 115, 115, 121, 166, 208, 225, 225, 265, 265, 289, 289, 314, 315, 345, 358, 380, 439, 553, 553, 660, 729], "ζ = 1/2*": [44, 44, 67, 77, 85, 88, 88, 110, 110, 118, 127, 127, 160, 215, 225, 225, 266, 266, 291, 291, 305, 305, 330, 370, 382, 503, 552, 552, 646, 722], "ζ = 1": [69, 69, 69, 80, 80, 80, 101, 114, 114, 124, 146, 170, 170, 218, 218, 223, 277, 277, 283, 283, 293, 293, 323, 374, 392, 551, 551, 595, 598, 713]}}, "density_of_states": {"bin_width_cm-1": 40, "percent_of_modes": [1, 11, 17, 10, 5, 9, 11, 9, 5, 3, 2, 3, 2, 5, 1, 0, 3, 3, 1]}, "mean_frequency_cm-1": 262, "mean_frequency_by_element_cm-1": {"Ba": 93, "Cu": 199, "U": 170, "O": 343}, "debye_temperature_of_the_mean_frequency_K": 502, "widest_gap_cm-1": 12, "branch_groups": [{"branches": 29, "range_cm-1": [0, 681], "kinetic_energy_percent": {"O": 59, "Ba": 21, "Cu": 10, "U": 10}}, {"branches": 1, "range_cm-1": [693, 729], "kinetic_energy_percent": {"O": 99}}], "zero_point_energy_meV_per_atom": 48.6, "vibrational_free_energy_meV_per_atom": {"50 K": 48, "100 K": 45, "200 K": 30, "298 K": 6, "600 K": -107, "1000 K": -315}, "vibrational_entropy_J_per_K_mol_atoms": {"50 K": 3.0, "100 K": 9.0, "200 K": 19.5, "298 K": 27.4, "600 K": 43.3, "1000 K": 55.7}, "isochoric_heat_capacity_J_per_K_mol_atoms": {"50 K": 5.7, "100 K": 11.8, "200 K": 18.4, "298 K": 21.2, "600 K": 23.8, "1000 K": 24.5}, "isochoric_specific_heat_at_298_K_J_per_g_K": 0.315, "mean_on_site_force_constant_N_per_m": {"Ba": 83, "Cu": 174, "U": 674, "O": 140}, "rms_displacement_along_one_axis_at_298_K_Å": null, "rms_displacement_along_one_axis_at_0_K_Å": null, "rms_displacement_by_axis_at_298_K_Å": null}, "ground_state": {"method": "r²SCAN", "program": "dft", "energy_above_hull_meV_per_atom": 21, "magnetic_order": "antiferromagnetic"}, "notes_on_the_results": {"notes": ["No mode is imaginary at the wavevectors that were calculated. Between them the interpolation dips to 3i cm⁻¹ in a few modes, which is probably its own error.", "The optical frequencies at Γ are without the shift of the longitudinal modes, which takes none above the highest.", "The zone's boundary is listed only where a wave doubles the cell. The softest mode there has 61% of its kinetic energy on Ba and 30% on U. Ba moves furthest.", "The displacements are unsettled and may be far off, and the sums at 50 to 200 K are less sure than the rest, since they rest on the longest waves, which the interpolation makes too soft.", "The forces are those of its calculated antiferromagnetic order at 0 K.", "The dispersion's lines are in the reciprocal axes of the conventional cell, and run from Γ up to the wave that doubles the primitive cell. A point with * is interpolated, which is least sure for the lowest branches, and can make a real mode imaginary. At ζ = 0 the longitudinal modes have their shift for that direction. The moments make some equivalent directions unlike. Each line is only one of those, and its indices don't say which. Here the interpolation may well make the lowest modes too soft.", "The remaining notes are on the crystal's structure and ground state.", "Without a U, the gap in r²SCAN of a compound with moments on an open d shell can be several times too narrow."]}, "run_times": {"this_property": ["r²SCAN single point, 92 runs (spin-polarised): from 46 s (20 atoms, 96 k-points) to 4.7 min (40 atoms, 48 k-points) on 16 vCPUs (AMD EPYC), summing to 3.7 h.", "PBEsol+U single point, 4 runs (20 atoms, spin-polarised): from 15 s (18 k-points, light settings) to 35 s (32 k-points) on 4 vCPUs (AMD EPYC), summing to 97 s.", "PBEsol+U single point (20 atoms, 144 k-points, spin-polarised): 27 s on 16 vCPUs (AMD EPYC).", "PBEsol+U search for the lowest filling of the orbitals, 2 runs (20 atoms, 8 k-points, spin-polarised, light settings): 12 to 22 s each on 4 vCPUs (AMD EPYC).", "PBEsol+U relaxation (20 atoms, 32 k-points, spin-polarised, 9 steps): 5.3 min on 16 vCPUs (AMD EPYC).", "PBEsol+U single point with band energies, 3 runs (20 atoms, 144 k-points, spin-polarised): from 20 s (bands at 30 k-points) to 37 s (bands at 62 k-points) on 16 vCPUs (AMD EPYC), summing to 88 s.", "PBEsol+U DFPT permittivity and Born charges with their ground state (20 atoms, 72 k-points, 288-point k-mesh for the field's response in a reduced basis, spin-polarised): 8.4 min on 16 vCPUs (AMD EPYC).", "phonopy, phonon spectrum and thermal properties from given force constants (10 atoms): 4 s on 4 vCPUs (AMD EPYC).", "phonopy, phonon density of states from given force constants (10 atoms): 2 s on 4 vCPUs (AMD EPYC).", "phonopy, phonon dispersion from given force constants (10 atoms): 1 s on 4 vCPUs (AMD EPYC).", "Together these used 63 vCPU-hours."]}}